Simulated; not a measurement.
{"formula": "Mg30CoFeO32", "space_group": "P4/mmm", "property": "band gap and magnetic moments under pressure", "method": {"name": "r²SCAN+U (U = 2.3 eV on Co and 2.5 eV on Fe), from cells of slightly less and more volume with the shape and atoms relaxed, at 0 K", "program": "dft", "known_error": "In our tests of r²SCAN on nine mostly stiff crystals without moments, the gap's dE/d ln V was on average 1.0 eV from the measured one and its dE/dP 7 meV per GPa, though a soft crystal's error per GPa can be many times that, and those tests say nothing of a magnet's slopes."}, "notes": ["The remaining notes are on the crystal's structure and ground state.", "In our tests on oxides, the gap in r²SCAN with a U missed measured ones by 0.5 eV on average, and was about as often too wide as too narrow.", "r²SCAN+U can choose the wrong magnetic order, or give one to a crystal that really has none."], "caution": "Some of these results are doubtful; see the notes after them.", "values": {"gap_slope_with_pressure_meV_per_GPa": -7.0, "gap_slope_with_log_volume_eV": 1.18, "least_direct_gap_slope_with_log_volume_eV": null, "log_moment_slope_with_log_volume": 0.0, "hydrostatic_bulk_modulus_GPa": 168}, "structure": {"cell": {"a": 8.419, "c": 8.431}, "sites": [["Mg", "1a", 0, 0, 0], ["Mg", "1c", 0.5, 0.5, 0], ["Mg", "2e", 0, 0.5, 0.5], ["Mg", "2f", 0, 0.5, 0], ["Mg", "4j", 0.25, 0.25, 0], ["Mg", "4k", 0.2493, 0.2493, 0.5], ["Mg", "8s", 0.25, 0, 0.25], ["Mg", "8t", 0.25, 0.5, 0.2495], ["Co", "1b", 0, 0, 0.5], ["Fe", "1d", 0.5, 0.5, 0.5], ["O", "2g", 0, 0, 0.2471], ["O", "2h", 0.5, 0.5, 0.2434], ["O", "4i", 0, 0.5, 0.2497], ["O", "4l", 0.25, 0, 0], ["O", "4m", 0.2526, 0, 0.5], ["O", "4n", 0.2491, 0.5, 0], ["O", "4o", 0.2466, 0.5, 0.5], ["O", "8r", 0.2499, 0.2499, 0.2505]], "relaxed_in": "r²SCAN+U (U = 2.3 eV on Co and 2.5 eV on Fe)", "starting_structure": "a calculated one from the Materials Project"}, "ground_state": {"method": "r²SCAN+U", "program": "dft", "energy_above_hull_meV_per_atom": 6, "band_gap_eV": 2.33, "magnetic_order": "ferrimagnetic", "kind_of_order_is_decided_in_this_method": false}, "notes_on_the_results": {"notes": ["With 2% less and more volume (steps of 0.02 in ln V), and the shape and atoms relaxed, in the same magnetic order, the pressure changes by +3.50 and −3.22 GPa, which is a bulk modulus of 168 GPa. Each 1% of volume changes a by 0.33% and c by 0.34%.", "The r²SCAN+U gap changes by −25 meV when squeezed and by +22 meV when stretched, so dE/d ln V is 1.18 eV and dE/dP is −7.0 meV per GPa.", "The least direct gap is given no slope, since the cell folds the bands of a smaller one.", "The integral of the spin density's size, which is 0.11 μB per atom, changes by 0.00% when squeezed and by 0.00% when stretched, so d ln m/d ln V is 0.00. The net moment doesn't change.", "Its elastic constants didn't settle whether the structure is mechanically stable, and these results are for it with its symmetry kept.", "The remaining notes are on the crystal's structure and ground state.", "The lowest calculated mixture of competing phases rests on the fitted energy of Co, with which that metal's compounds are usually off by 0.1 eV for each of its atoms, and seldom by over 0.3. Alloys and other metal-rich compounds of Co are left out in r²SCAN+U, and one of them might lower the mixture.", "The magnetic order is undecided, since the lowest states are too close to rank with confidence."]}, "run_times": {"this_property": ["r²SCAN+U relaxation in a fixed cell, 7 runs (64 atoms, 96 k-points, spin-polarised): from 1.8 min (1 step) to 8.2 min (3 steps) on 16 vCPUs (Intel Xeon), summing to 33 min.", "r²SCAN+U single point with band energies, 3 runs (64 atoms, 96 k-points, spin-polarised): from 1.7 min to 3.1 min (both of those: bands at 14 k-points) on 16 vCPUs (Intel Xeon), summing to 6.6 min.", "Together these used 11 vCPU-hours."]}}